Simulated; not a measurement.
{"formula": "RbMnGeBr5", "space_group": "C2/c", "property": "relaxed structure and formation energy", "method": {"name": "r²SCAN+U+rVV10 (U = 1.7 eV on Mn)", "program": "dft", "known_error": "On oxides and halides with a U in our tests, it missed measured formation enthalpies by 0.03 eV per atom and volumes by 2% on average. Its competing phases and elements may have used any of our builds. Put on one zero, their energies agreed within 0.13 meV per atom in nine of ten, but about one magnetic run in fifty ended in another state."}, "notes": ["A learned potential took the relaxation's first steps, and DFT finished it. No distortion of lower symmetry was looked for, except any that an order of spins or orbitals brings, so the crystal may be unstable against one.", "The hull is built from a list of measured and predicted phases of these elements, in the same method. Most of those were relaxed by a learned potential and then loosely by DFT, which in a few left the potential's cell as it was.", "The energies of the metals with a U, and of O₂, F₂ and Cl₂, each have a shift that is fitted to measured formation enthalpies.", "A label such as Br1 counts that element's sites, in the structure's order.", "Our list of phases has no other structure of this formula, so none was compared.", "In our tests on five chlorides and bromides, the gap in r²SCAN with a U was up to 1.5 eV too narrow.", "r²SCAN+U+rVV10 can choose the wrong magnetic order, or give one to a crystal that really has none."], "structure": {"cell": {"a": 9.261, "b": 12.416, "c": 10.088, "beta": 112.34}, "sites": [["Rb", "4e", 0, 0.3482, 0.25], ["Mn", "4e", 0, 0.686, 0.25], ["Ge", "4a", 0, 0, 0], ["Br", "4e", 0, 0.0771, 0.25], ["Br", "8f", 0.1179, 0.2068, 0.6061], ["Br", "8f", 0.188, 0.4295, 0.9477]], "relaxed_in": "r²SCAN+U+rVV10 (U = 1.7 eV on Mn)", "before_relaxation": {"source": "a calculated one from the Alexandria database", "space_group": "C2/c", "cell": {"a": 9.581, "b": 12.668, "c": 10.371, "beta": 113.65}, "sites": [["Rb", "4e", 0, 0.3416, 0.25], ["Mn", "4e", 0, 0.6873, 0.25], ["Ge", "4a", 0, 0, 0], ["Br", "4e", 0, 0.071, 0.25], ["Br", "8f", 0.1095, 0.2071, 0.6083], ["Br", "8f", 0.1894, 0.4311, 0.9313]]}}, "values": {"formation_energy_eV_per_atom": -1.142, "energy_above_hull_meV_per_atom": 74, "band_gap_eV": 2.67, "gap_is_direct": false, "least_direct_gap_eV": 2.82, "density_g_per_cm3": 3.79, "volume_Å3_per_atom": 33.53, "magnetic_order": "antiferromagnetic", "kind_of_order_is_decided_in_this_method": true, "net_moment_μB_per_formula_unit": 0.0, "dimensions_of_bonding": 3, "is_polar": false, "nearest_neighbours_Å": {"Mn–Br": 2.5, "Ge–Br": 2.7, "Rb–Br": 3.35}, "neighbours": {"Rb": "9 Br at 3.35 to 4.17 Å", "Mn": "4 Br (2 at 2.50 and 2 at 2.54 Å) [MnBr₄ tetrahedron, angles 99 to 116°]", "Ge": "6 Br (2 at 2.70, 2 at 2.84 and 2 at 2.87 Å) [GeBr₆ octahedron, angles 84 to 96°]", "Br1": "2 Ge at 2.70 Å (138° apart) and 1 Rb at 3.37 Å", "Br2": "1 Mn at 2.50 Å, 1 Ge at 2.84 Å (Mn–Br–Ge 121°) and 2 Rb at 3.35 and 3.77 Å", "Br3": "1 Mn at 2.54 Å, 1 Ge at 2.87 Å (Mn–Br–Ge 131°) and 2 Rb at 3.46 and 4.17 Å"}, "lowest_mixture_of_other_formulas": [{"formula": "RbGeBr3", "space_group": "P2_12_12_1", "share_of_atoms": 0.625, "formation_energy_eV_per_atom": -1.19, "structure_is_by_analogy": true}, {"formula": "MnBr2", "space_group": "P-3m1", "share_of_atoms": 0.375, "formation_energy_eV_per_atom": -1.26}], "energy_above_that_mixture_meV_per_atom": 74}, "notes_on_the_results": {"notes": ["Through its 4 Br, Mn shares corners with 4 Ge. Through its 6 Br, Ge shares corners with 4 Mn and 2 Ge (Ge–Br–Ge 138°). That count leaves out Rb.", "The formation energy is relative to bcc Rb, Mn's fitted energy, diamond Ge and solid Br₂.", "The RbGeBr₃ in the mixture lies 4 meV per atom below a measured form, which is in space group Pna2_1 (COD 1541040).", "Occupations of the d shells' natural orbitals, out of 1 for each spin, with U = 1.7 eV on Mn: Mn, majority 1.00 × 3, 0.99 × 2 and minority 0.08 × 2, 0.06, 0.04, 0.03.", "The band gap is indirect, from the zone-boundary point k = (0, 1, 0) to Γ. The least direct gap lies at Γ. Here k is in the reciprocal axes of the conventional cell."]}, "run_times": {"relaxation_and_ground_state": ["The learned potential PET-OMat, first guess at the structure, which DFT may not use (16 atoms): 9 s on 4 vCPUs (AMD EPYC).", "r²SCAN+U+rVV10 single point, 10 runs (spin-polarised): from 7 s (32 atoms, 8 k-points, light settings) to 62 s (16 atoms, 84 k-points) on 16 vCPUs, summing to 3.2 min.", "r²SCAN+U+rVV10 single point, 5 runs (16 atoms, spin-polarised, light settings): from 18 s (18 k-points) to 28 s (16 k-points) on 4 vCPUs (Intel Xeon), summing to 1.9 min.", "r²SCAN+U+rVV10 relaxation (16 atoms, 3×3×3 k-mesh, spin-polarised, 6 steps): 25 s on 16 vCPUs (Intel Xeon).", "r²SCAN+U+rVV10 single point with band energies, 2 runs (16 atoms, 84 k-points, spin-polarised): 37 s (bands at 18 k-points) and 54 s (bands at 52 k-points) on 16 vCPUs (Intel Xeon).", "Together these used 90 vCPU-minutes."]}}